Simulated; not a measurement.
{"material": "amorphous SiO₂/largely crystalline HfO₂ with an oxide layer of 50% Mg and 50% W", "family": "dipole layers between amorphous silica and largely crystalline hafnia", "design": {"dopant": "Mg", "codopant": "W", "share": 50}, "added_cations_1e14_per_cm2": {"Mg": 3.63, "W": 3.63}, "method": "Learned potentials made this structure. NEP89 quenched the two films, and PET-MAD relaxed them, and then, with every mass set to 25 u, melted the middle of the stack at 5000 K, held it at 3200 K for 4.5 ps, cooled it to 1400 K in 9 ps and then to 100 K, and relaxed it. r²SCAN at 500 eV (PAW, Γ point, dipole correction) then relaxed it for up to 12 steps, towards 0.12 eV/Å. Atoms tagged 0 stayed where the potentials put them, and those tagged 2 moved as one body. The undoped stacks' and crystalline oxides' values were calculated beforehand in the DFT code, with the same PAW files. A threshold shift is the vacuum step of a blank, which is the same stack with a layer of HfO₂, less this stack's.", "check_against_measurements": "This method missed its check: for six elements, differences between mean shifts were 0.32 V off, where 0.25 was allowed and predicting no change gives 0.44. That supports a large change's direction, and not its size. The other quantities are unchecked. No measured shift was compared for W.", "limits": "There is no silicon channel, gate metal or fixed charge, and the layer was put at the interface by hand. The potentials have no explicit long-range electrostatics. PET-MAD's energies favour large dipoles more than r²SCAN's do, so it probably exaggerates differences between layers. The slab's free faces can set its gap. The melt's height is fixed by an assumed volume for each oxide, which the added thickness mostly repeats.", "note": "This is one small glass. Its step scatters from glass to glass by 0.6 to 1.2 V, depending on the layer, so only the mean of many is a prediction. A state's shares are as the DFT code divides it among the atoms, and another division would give other shares.", "zero_of_the_shifts": "The blank only adds HfO₂ to HfO₂, which should shift nothing, yet its vacuum step lies 0.26 ± 0.05 V from that of the stack with no layer, for an unknown cause. So the zero of these shifts is unsure by about that much, and those from the blank were mostly more negative than the measured ones. This layer's mean shift is negative from the blank and positive from the stack with no layer, so the calculation doesn't show which way it moves a threshold.", "threshold_shift_of_all_cells_V": {"mean": -0.218, "standard_error": 0.084, "cells": 128, "mean_from_the_stack_with_no_layer": 0.047}, "r2SCAN": {"vacuum_step_hafnia_less_silica_eV": -1.002, "slab_gap_eV": 2.306, "highest_filled_state_shares": {"O": 0.95, "Si": 0.0, "Hf": 0.05, "Mg": 0.0, "W": 0.0}, "lowest_empty_state_shares": {"O": 0.38, "Si": 0.01, "Hf": 0.04, "Mg": 0.0, "W": 0.56}, "threshold_shift_V": -0.894, "largest_force_left_eV_per_angstrom": 0.1, "dopants": {"Mg": {"effective_coordination_number": 4.18, "oxygen_bond_angstrom": 1.976, "share_of_its_oxygens_on_Si": 0.47, "share_of_its_oxygens_on_Hf": 0.35}, "W": {"effective_coordination_number": 4.48, "oxygen_bond_angstrom": 1.829, "share_of_its_oxygens_on_Si": 0.11, "share_of_its_oxygens_on_Hf": 0.56}}, "Si_O_Si_bridges": 43, "oxygens_on_one_Si": 10, "O_O_bonds": 0}, "structure_from_the_learned_potentials": {"cell_angstrom": [10.5, 10.5, 30.0], "elements": "O O O O Si Si O Si Si Si Si O O Si O O O O Si O O O Si O O O Si Si O Si Si Si Si O O O O Si O O O Si O Si O O O O Si O O O O O O Si Si O Si O O O O O Si O O O O Si O O Hf O O O O O O O O O O O O O O Hf O Hf O Hf O O Hf O O O O O Hf Hf O Hf O O O O O Hf O Hf Hf Hf O Hf O Hf O Hf O O O O O O Hf Hf Hf O Hf O O O Hf Hf Hf O O O O Hf Hf O O Mg Mg O O O W W O O O Mg O O O O W O O O O O W Mg", "tags": "111001101011111101001001001001000101011101111011100000110100111010100101112111121122211222112212121121212222222112221212121211122212112121121112111111111111111111111111", "positions_angstrom": [[1.409, 3.418, 11.001], [0.673, 3.456, 16.805], [9.635, 8.421, 16.014], [1.158, 9.436, 7.577], [10.282, 9.322, 8.383], [6.228, 5.219, 12.543], [4.023, 0.219, 13.502], [3.871, 9.848, 6.891], [2.096, 3.112, 12.403], [7.702, 5.45, 6.843], [4.159, 0.094, 9.767], [4.283, 7.128, 11.014], [1.14, 5.884, 11.431], [10.035, 2.215, 16.905], [4.824, 7.854, 13.615], [0.575, 6.801, 14.202], [6.388, 6.367, 6.643], [9.828, 0.012, 12.295], [8.786, 3.986, 9.236], [4.925, 8.612, 6.721], [10.216, 4.701, 9.48], [4.45, 1.598, 9.213], [5.206, 7.167, 7.404], [8.17, 9.364, 10.654], [5.641, 7.363, 8.969], [8.546, 9.056, 5.803], [3.972, 6.89, 12.568], [4.771, 2.083, 7.699], [7.656, 3.997, 6.108], [1.142, 4.815, 10.192], [1.164, 9.407, 5.965], [3.706, 4.853, 8.299], [9.131, 0.048, 6.206], [4.786, 4.915, 9.494], [3.899, 6.18, 7.364], [8.274, 3.363, 10.642], [9.299, 10.493, 7.836], [7.833, 2.618, 12.037], [6.789, 9.171, 12.716], [7.104, 9.598, 17.29], [9.624, 7.906, 7.923], [9.71, 9.339, 11.275], [2.499, 7.508, 12.801], [6.897, 10.103, 11.352], [5.543, 9.986, 10.42], [0.422, 7.996, 5.557], [3.087, 0.24, 10.993], [6.557, 5.783, 11.05], [5.358, 6.295, 10.114], [3.931, 3.467, 7.468], [6.352, 2.299, 7.567], [4.395, 0.877, 6.656], [0.125, 0.099, 5.5], [2.744, 9.601, 5.706], [6.973, 6.388, 13.425], [3.279, 1.015, 12.407], [9.46, 7.758, 6.287], [10.252, 7.958, 12.004], [7.792, 2.586, 6.914], [8.871, 6.288, 6.067], [8.835, 2.512, 13.276], [7.1, 1.192, 11.667], [6.695, 3.695, 12.704], [8.246, 1.367, 5.924], [6.485, 7.927, 13.668], [8.867, 2.793, 8.125], [1.727, 1.567, 13.091], [2.251, 5.004, 8.998], [7.91, 5.144, 8.448], [0.903, 7.013, 12.612], [3.472, 9.816, 8.479], [0.124, 9.429, 9.933], [1.684, 2.632, 19.263], [2.9, 2.746, 20.836], [1.435, 9.493, 24.498], [3.021, 5.932, 20.78], [3.495, 2.774, 16.035], [7.858, 0.794, 19.094], [5.63, 2.657, 20.211], [6.678, 5.995, 24.5], [1.318, 9.0, 17.265], [6.378, 6.959, 17.395], [1.75, 7.743, 22.681], [9.493, 9.498, 24.448], [9.489, 6.002, 24.455], [8.588, 7.698, 18.54], [2.972, 7.728, 15.642], [5.53, 0.745, 24.069], [4.28, 4.252, 22.488], [8.122, 5.998, 22.978], [3.032, 9.176, 20.798], [4.283, 7.618, 20.35], [4.28, 0.745, 22.483], [7.006, 4.247, 22.685], [7.02, 6.156, 19.262], [7.005, 0.746, 22.684], [3.79, 6.6, 18.508], [4.236, 6.005, 24.446], [8.642, 6.147, 20.735], [8.437, 9.476, 20.844], [5.534, 4.247, 24.072], [2.133, 9.654, 19.033], [7.004, 7.747, 22.687], [4.326, 4.12, 20.328], [1.753, 0.745, 22.68], [9.532, 0.747, 22.494], [9.492, 2.496, 24.449], [6.679, 9.497, 24.5], [1.75, 4.249, 22.675], [2.868, 9.494, 22.964], [4.237, 9.498, 24.438], [9.496, 0.845, 20.313], [1.704, 2.837, 15.261], [0.287, 0.745, 24.075], [9.531, 4.249, 22.495], [5.53, 7.746, 24.073], [2.464, 0.978, 18.573], [0.288, 4.246, 24.076], [0.299, 9.809, 20.015], [0.285, 7.744, 24.079], [6.86, 0.852, 14.959], [1.434, 5.992, 24.499], [1.138, 6.398, 16.884], [1.435, 2.499, 24.492], [1.324, 9.373, 14.573], [3.093, 4.035, 18.553], [7.046, 2.606, 18.944], [2.87, 5.996, 22.967], [8.12, 9.497, 22.977], [4.237, 2.497, 24.437], [9.526, 4.144, 20.458], [6.679, 2.496, 24.496], [0.257, 2.428, 20.721], [6.999, 8.219, 15.173], [8.122, 2.496, 22.975], [9.78, 7.971, 20.37], [2.869, 2.498, 22.962], [6.178, 8.011, 19.867], [8.256, 2.57, 20.803], [9.532, 7.744, 22.494], [0.992, 7.396, 19.577], [1.897, 5.873, 18.683], [4.484, 7.695, 17.005], [4.279, 7.745, 22.485], [8.564, 5.994, 16.217], [7.73, 2.713, 14.869], [3.348, 9.172, 14.322], [5.719, 4.299, 18.196], [3.635, 2.61, 12.154], [0.588, 4.53, 19.326], [6.066, 0.225, 16.371], [1.08, 7.936, 15.784], [4.601, 5.401, 12.861], [0.22, 1.423, 15.57], [6.105, 3.703, 15.509], [7.196, 9.502, 19.303], [5.708, 1.656, 17.405], [4.033, 8.983, 18.45], [8.495, 2.538, 16.674], [4.268, 5.559, 16.158], [4.804, 3.974, 16.634], [4.672, 9.672, 15.93], [8.124, 4.373, 18.99], [5.632, 5.702, 20.535], [10.319, 1.642, 18.393], [1.778, 4.036, 13.683], [8.138, 7.58, 16.612], [0.176, 0.382, 13.872]]}, "structure_after_r2SCAN": {"cell_angstrom": [10.5, 10.5, 30.0], "elements": "O O O O Si Si O Si Si Si Si O O Si O O O O Si O O O Si O O O Si Si O Si Si Si Si O O O O Si O O O Si O Si O O O O Si O O O O O O Si Si O Si O O O O O Si O O O O Si O O Hf O O O O O O O O O O O O O O Hf O Hf O Hf O O Hf O O O O O Hf Hf O Hf O O O O O Hf O Hf Hf Hf O Hf O Hf O Hf O O O O O O Hf Hf Hf O Hf O O O Hf Hf Hf O O O O Hf Hf O O Mg Mg O O O W W O O O Mg O O O O W O O O O O W Mg", "tags": "111001101011111101001001001001000101011101111011100000110100111010100101112111121122211222112212121121212222222112221212121211122212112121121112111111111111111111111111", "positions_angstrom": [[1.397, 3.402, 10.967], [0.432, 3.456, 16.731], [9.486, 8.402, 15.911], [1.158, 9.436, 7.577], [10.282, 9.322, 8.383], [6.144, 5.209, 12.528], [3.96, 0.21, 13.508], [3.871, 9.848, 6.891], [2.047, 3.101, 12.386], [7.702, 5.45, 6.843], [4.142, 0.099, 9.761], [4.196, 7.107, 10.968], [1.094, 5.875, 11.396], [9.829, 2.187, 16.838], [4.746, 7.856, 13.55], [0.461, 6.767, 14.14], [6.388, 6.367, 6.643], [9.761, 0.007, 12.262], [8.786, 3.986, 9.236], [4.925, 8.612, 6.721], [10.216, 4.684, 9.457], [4.45, 1.598, 9.213], [5.206, 7.167, 7.404], [8.144, 9.364, 10.588], [5.641, 7.363, 8.969], [8.546, 9.056, 5.803], [3.887, 6.881, 12.525], [4.771, 2.083, 7.699], [7.656, 3.997, 6.108], [1.135, 4.804, 10.172], [1.164, 9.407, 5.965], [3.706, 4.853, 8.299], [9.131, 0.048, 6.206], [4.793, 4.91, 9.486], [3.899, 6.18, 7.364], [8.247, 3.377, 10.631], [9.299, 10.493, 7.836], [7.768, 2.616, 11.999], [6.748, 9.123, 12.635], [7.015, 9.629, 17.207], [9.624, 7.906, 7.923], [9.669, 9.336, 11.236], [2.418, 7.496, 12.765], [6.874, 10.088, 11.301], [5.518, 9.972, 10.388], [0.422, 7.996, 5.557], [3.071, 0.248, 10.985], [6.514, 5.828, 11.066], [5.324, 6.305, 10.108], [3.931, 3.467, 7.468], [6.352, 2.299, 7.567], [4.395, 0.877, 6.656], [0.125, 0.099, 5.5], [2.744, 9.601, 5.706], [6.872, 6.354, 13.447], [3.231, 1.014, 12.408], [9.46, 7.758, 6.287], [10.177, 7.94, 11.949], [7.792, 2.586, 6.914], [8.871, 6.288, 6.067], [8.74, 2.532, 13.26], [7.065, 1.179, 11.619], [6.596, 3.676, 12.64], [8.246, 1.367, 5.924], [6.406, 7.912, 13.618], [8.867, 2.793, 8.125], [1.66, 1.56, 13.061], [2.251, 5.004, 8.998], [7.91, 5.144, 8.448], [0.824, 6.999, 12.57], [3.472, 9.816, 8.479], [0.126, 9.441, 9.929], [1.452, 2.621, 19.204], [2.659, 2.732, 20.771], [1.179, 9.474, 24.422], [2.772, 5.917, 20.694], [3.266, 2.77, 15.985], [7.622, 0.782, 19.043], [5.387, 2.642, 20.131], [6.421, 5.976, 24.425], [1.115, 8.997, 17.187], [6.207, 6.971, 17.301], [1.493, 7.724, 22.605], [9.236, 9.479, 24.372], [9.233, 5.983, 24.38], [8.396, 7.689, 18.483], [2.823, 7.708, 15.566], [5.274, 0.726, 23.993], [4.024, 4.234, 22.412], [7.866, 5.98, 22.903], [2.793, 9.163, 20.734], [4.052, 7.606, 20.273], [4.023, 0.727, 22.407], [6.749, 4.228, 22.609], [6.79, 6.133, 19.187], [6.748, 0.728, 22.609], [3.602, 6.546, 18.43], [3.979, 5.986, 24.37], [8.384, 6.127, 20.663], [8.198, 9.452, 20.769], [5.277, 4.228, 23.997], [1.9, 9.652, 18.978], [6.747, 7.728, 22.611], [4.09, 4.099, 20.271], [1.496, 0.726, 22.605], [9.276, 0.728, 22.419], [9.235, 2.478, 24.374], [6.422, 9.478, 24.425], [1.494, 4.23, 22.599], [2.611, 9.476, 22.889], [3.98, 9.479, 24.362], [9.264, 0.827, 20.248], [1.489, 2.852, 15.208], [0.031, 0.726, 24.0], [9.275, 4.23, 22.42], [5.273, 7.727, 23.997], [2.232, 0.972, 18.504], [0.032, 4.227, 24.0], [0.056, 9.79, 19.942], [0.029, 7.725, 24.003], [6.694, 0.841, 14.844], [1.178, 5.973, 24.423], [1.003, 6.391, 16.817], [1.178, 2.48, 24.416], [1.231, 9.348, 14.511], [2.868, 4.014, 18.5], [6.818, 2.588, 18.884], [2.614, 5.978, 22.892], [7.864, 9.478, 22.901], [3.981, 2.479, 24.361], [9.29, 4.132, 20.384], [6.422, 2.478, 24.421], [0.014, 2.418, 20.653], [6.902, 8.253, 15.108], [7.866, 2.478, 22.899], [9.549, 7.958, 20.311], [2.613, 2.479, 22.887], [5.942, 7.994, 19.767], [8.015, 2.563, 20.726], [9.276, 7.725, 22.419], [0.764, 7.389, 19.51], [1.69, 5.859, 18.662], [4.293, 7.656, 16.954], [4.023, 7.726, 22.409], [8.405, 5.984, 16.189], [7.547, 2.701, 14.795], [3.238, 9.152, 14.28], [5.511, 4.287, 18.101], [3.591, 2.605, 12.163], [0.354, 4.521, 19.252], [5.937, 0.212, 16.277], [0.929, 7.914, 15.731], [4.512, 5.389, 12.816], [0.055, 1.392, 15.529], [5.895, 3.664, 15.404], [6.972, 9.485, 19.228], [5.519, 1.627, 17.313], [3.765, 8.928, 18.391], [8.287, 2.486, 16.595], [4.1, 5.546, 16.057], [4.611, 3.958, 16.542], [4.543, 9.631, 15.908], [7.896, 4.353, 18.909], [5.398, 5.691, 20.455], [10.095, 1.623, 18.327], [1.686, 4.046, 13.633], [7.996, 7.581, 16.563], [0.088, 0.325, 13.864]]}, "run_times": ["melt and quench of 2 cells with the learned potential PET-MAD, 64 runs (168 atoms): 2,163 to 6,279 s each on 4 vCPUs (AMD EPYC, Intel Xeon).", "r²SCAN relaxation, 128 runs (168 atoms): 108 to 1,215 s each on 16 vCPUs (AMD EPYC, Intel Xeon).", "HSE06 single point, 4 runs (168 atoms): 489 to 774 s each on 16 vCPUs (AMD EPYC)."]}